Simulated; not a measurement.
{"material": "amorphous Al₇₁B₂₀Si₉ oxide", "family": "silicate glasses and oxynitrides", "design": {"base": "Al", "second": "B", "second_percent": 20, "third": "Si", "third_percent": 9, "fourth": null, "fourth_percent": 0, "nitrogen": 0}, "nominal_atomic_percent": {"Al": 27.9, "B": 7.86, "O": 60.71, "Si": 3.54}, "method": "One cell of this glass, which learned potentials quenched from the melt and DFT then relaxed. One cell's values scatter about the glass's. Springs kept the hot anions from pairing. So fast a quench leaves more disorder than a real glass has, and the composition may really crystallise or unmix. VASP then calculated the cells in r²SCAN+rVV10 at one k-point, without spin. A cell counts as relaxed if no force is over 0.15 eV/Å. A learned potential proposes how the ions follow a strain or a field, and directions in which it slides are pinned. That can leave one cell's modulus a fifth too high. The moduli are Voigt's averages, an upper bound. Neighbours are counted within 1.32 times the cation's usual distance to its three nearest anions, and their means are over the cations. The mean bond length averages each kind of bond's median. The formation energy is from the elements' crystals and molecules, whose runs had their own cutoff and k-meshes, with no correction. The electrons' responses are plain r²SCAN's. The spectrum is of independent electrons on a finer mesh, with the empty bands raised by HSE06's shift. Tauc's line is fitted where α is 30,000 to 200,000 per cm, and no gap is given where it ends well below the cells' lowest transitions. The index is at 633 nm, from ε∞ in a finite field, with that spectrum's dispersion.", "check_against_measurements": {"summary": "Against measurements on dense films and bulk glasses of oxides and oxynitrides, this method's mean error, and its root-mean-square error in a change, were: density 1% low and 5% (45 cases); Young's modulus 18% low and 21% (29 cases); index 1% high and 3% (34 cases); dielectric constant κ 3% low and 37% (76 cases); Tauc gap 13% low and 23% (31 cases, and 1 with no value). Over amorphous materials of all sorts, they were 1% high and 2% for 50 bond lengths, and 1% high and 13% for 53 coordination numbers. No formation energy or thermal conductivity was compared.", "properties": {"density": {"bar": "met", "least_change_taken_as_resolved": "12%"}, "Young's modulus": {"bar": "missed, with an error in a change of 21% (23% among films), against a bar of 11% and 64% for predicting no change", "least_change_taken_as_resolved": "26%"}, "refractive index": {"bar": "missed, with an error in a change of 4.1% among films, against a bar of 3.5% and 19% for predicting no change", "least_change_taken_as_resolved": "7%"}, "dielectric constant κ": {"bar": "missed, with an error in a change of 37% (45% among films), against a bar of 15% and 90% for predicting no change", "least_change_taken_as_resolved": "45%"}, "Tauc gap": {"bar": "missed, with an error in a change of 23%, against a bar of 9% and 39% for predicting no change", "least_change_taken_as_resolved": "26%"}, "mean bond length": {"bar": "missed, with an error in a change of 2.7% among films, against a bar of 2% and 22% for predicting no change", "least_change_taken_as_resolved": "4%"}, "mean coordination number": {"bar": "missed, with an error in a change of 13% (15% among films), against a bar of 10% and 69% for predicting no change", "least_change_taken_as_resolved": "17%"}}}, "atoms_in_the_cell": {"Al": 28, "B": 8, "O": 62, "Si": 4}, "density_g_per_cm3": 2.908, "youngs_modulus_gpa": 139.614, "mean_coordination": 4.225, "mean_bond_length_angstrom": 1.731, "formation_energy_ev_per_atom": -3.06, "bulk_modulus_gpa": 110.606, "shear_modulus_gpa": 54.13, "failures": [], "structure_from_the_learned_potential": {"cubic_cell_side_angstrom": 10.364, "positions_angstrom": {"Al": [[8.251, 8.175, 6.121], [7.072, 5.619, 7.079], [5.563, 2.335, 6.677], [6.274, 3.585, 3.722], [5.215, 6.369, 3.126], [8.039, 1.556, 2.804], [4.324, 0.03, 0.061], [1.128, 3.512, 5.685], [7.867, 4.736, 9.885], [1.945, 5.916, 1.537], [2.643, 4.231, 3.518], [8.457, 2.752, 5.92], [9.113, 1.917, 10.098], [6.386, 2.307, 0.528], [9.996, 4.993, 7.314], [0.284, 6.267, 9.627], [1.098, 9.042, 0.661], [9.259, 5.294, 1.955], [0.354, 6.366, 4.495], [1.495, 7.846, 7.932], [3.546, 3.097, 0.685], [0.343, 10.258, 3.109], [0.241, 0.396, 6.554], [4.556, 6.705, 8.083], [4.475, 4.922, 5.388], [3.277, 7.79, 5.473], [1.201, 2.671, 8.782], [8.352, 9.576, 1.24]], "B": [[5.317, 4.109, 9.017], [2.883, 4.764, 9.364], [0.654, 8.62, 5.477], [2.049, 0.321, 8.958], [0.057, 2.785, 3.117], [7.87, 5.998, 4.215], [2.878, 0.868, 2.354], [3.568, 7.872, 1.407]], "O": [[2.171, 7.784, 1.382], [1.566, 5.702, 3.3], [9.815, 7.822, 5.363], [5.76, 3.632, 5.484], [8.941, 9.912, 6.666], [4.188, 9.001, 1.08], [2.719, 3.381, 9.477], [5.833, 0.782, 0.022], [0.188, 6.04, 1.049], [6.804, 5.352, 3.604], [4.44, 1.284, 5.965], [0.1, 4.967, 5.527], [1.207, 3.035, 3.854], [5.144, 3.093, 8.132], [6.552, 2.515, 2.279], [0.555, 6.429, 7.745], [5.161, 3.597, 0.102], [0.524, 9.93, 4.811], [3.164, 7.482, 7.306], [4.108, 5.179, 8.936], [2.034, 5.667, 9.876], [9.321, 5.225, 9.036], [10.132, 2.074, 5.976], [3.454, 1.39, 1.174], [7.813, 2.625, 4.295], [7.741, 3.0, 10.018], [2.639, 4.152, 1.702], [9.906, 1.469, 3.125], [8.326, 4.279, 6.842], [6.965, 8.973, 5.296], [6.488, 5.0, 8.806], [2.834, 4.153, 5.368], [9.681, 3.66, 2.448], [4.219, 6.588, 4.641], [3.356, 0.007, 8.959], [10.039, 9.218, 1.772], [1.006, 9.107, 6.84], [7.726, 6.419, 5.5], [7.826, 5.43, 1.06], [1.245, 0.094, 10.009], [7.816, 8.573, 10.288], [5.519, 0.133, 3.769], [1.6, 7.651, 4.97], [0.793, 8.012, 9.573], [7.7, 7.373, 7.745], [7.773, 9.993, 2.926], [4.054, 6.633, 1.774], [6.81, 9.777, 8.165], [1.867, 10.339, 2.237], [8.43, 0.985, 1.052], [1.458, 1.102, 7.897], [6.142, 7.888, 3.032], [0.214, 2.75, 10.144], [9.014, 0.978, 8.653], [4.562, 4.453, 3.46], [7.265, 1.658, 6.799], [0.946, 3.762, 7.484], [9.072, 6.145, 3.536], [3.551, 9.394, 5.037], [5.487, 7.741, 9.089], [5.326, 5.861, 6.747], [3.311, 1.307, 3.565]], "Si": [[7.942, 0.402, 7.636], [6.543, 9.236, 3.789], [6.963, 8.342, 8.936], [4.198, 0.419, 4.663]]}}, "structure_relaxed_by_dft": {"cubic_cell_side_angstrom": 10.358, "positions_angstrom": {"Al": [[8.244, 8.172, 6.124], [7.068, 5.617, 7.08], [5.563, 2.331, 6.672], [6.274, 3.577, 3.72], [5.217, 6.353, 3.12], [8.038, 1.554, 2.811], [4.336, 0.024, 0.054], [1.132, 3.512, 5.689], [7.859, 4.742, 9.88], [1.934, 5.91, 1.535], [2.645, 4.233, 3.514], [8.457, 2.752, 5.92], [9.104, 1.922, 10.101], [6.381, 2.308, 0.531], [9.987, 4.998, 7.308], [0.282, 6.272, 9.618], [1.105, 9.044, 0.665], [9.245, 5.294, 1.954], [0.352, 6.362, 4.491], [1.497, 7.845, 7.929], [3.537, 3.089, 0.686], [0.342, 10.251, 3.105], [0.249, 0.4, 6.547], [4.552, 6.703, 8.074], [4.479, 4.917, 5.386], [3.277, 7.779, 5.466], [1.198, 2.669, 8.777], [8.348, 9.576, 1.242]], "B": [[5.308, 4.113, 9.01], [2.871, 4.764, 9.349], [0.653, 8.618, 5.475], [2.076, 0.321, 8.938], [0.056, 2.789, 3.119], [7.868, 5.996, 4.22], [2.874, 0.86, 2.343], [3.567, 7.862, 1.409]], "O": [[2.167, 7.776, 1.387], [1.562, 5.696, 3.298], [9.803, 7.821, 5.361], [5.759, 3.624, 5.479], [8.934, 9.91, 6.66], [4.179, 8.997, 1.072], [2.713, 3.377, 9.47], [5.847, 0.773, 0.04], [0.179, 6.037, 1.045], [6.803, 5.34, 3.613], [4.441, 1.279, 5.956], [0.096, 4.962, 5.523], [1.208, 3.042, 3.857], [5.144, 3.097, 8.119], [6.551, 2.514, 2.278], [0.56, 6.425, 7.739], [5.152, 3.589, 0.1], [0.526, 9.928, 4.806], [3.158, 7.472, 7.295], [4.101, 5.177, 8.923], [2.027, 5.663, 9.873], [9.311, 5.23, 9.031], [10.127, 2.078, 5.977], [3.455, 1.383, 1.166], [7.814, 2.616, 4.298], [7.732, 3.006, 10.012], [2.632, 4.15, 1.701], [9.905, 1.47, 3.124], [8.322, 4.278, 6.841], [6.952, 8.97, 5.303], [6.484, 5.004, 8.802], [2.834, 4.155, 5.37], [9.667, 3.666, 2.452], [4.223, 6.581, 4.634], [3.388, 0.009, 8.931], [10.034, 9.214, 1.77], [1.002, 9.104, 6.843], [7.723, 6.417, 5.506], [7.808, 5.429, 1.063], [1.282, 0.094, 10.0], [7.806, 8.574, 10.288], [5.504, 0.115, 3.749], [1.599, 7.64, 4.968], [0.802, 8.015, 9.569], [7.694, 7.373, 7.745], [7.774, 9.991, 2.934], [4.057, 6.619, 1.77], [6.795, 9.773, 8.157], [1.862, 10.323, 2.227], [8.431, 0.991, 1.061], [1.465, 1.108, 7.884], [6.161, 7.866, 3.032], [0.213, 2.75, 10.144], [9.002, 0.979, 8.659], [4.559, 4.442, 3.458], [7.264, 1.662, 6.796], [0.944, 3.769, 7.486], [9.069, 6.149, 3.532], [3.541, 9.384, 5.029], [5.471, 7.741, 9.086], [5.322, 5.853, 6.741], [3.303, 1.303, 3.56]], "Si": [[7.934, 0.403, 7.634], [6.544, 9.223, 3.787], [6.95, 8.34, 8.936], [4.191, 0.413, 4.654]]}}, "run_times": ["melt and quench on the learned potential PET-MAD-S 1.6 (with VASP's single points, to correct its pressure), 6 runs (99 to 102 atoms): 2,876 to 3,684 s each on 4 vCPUs (Intel Xeon).", "r²SCAN+rVV10 relaxation in VASP, 6 runs (99 to 102 atoms): 179 to 384 s each on 16 vCPUs (AMD EPYC, Intel Xeon).", "r²SCAN response to a field in VASP, 4 runs (99 to 102 atoms): 426 to 1,468 s each on 16 vCPUs (AMD EPYC, Intel Xeon).", "r²SCAN+rVV10 force constants in VASP, 4 runs (99 to 102 atoms): 300 to 580 s each on 16 vCPUs (AMD EPYC, Intel Xeon).", "r²SCAN+rVV10 elastic constants in VASP, 6 runs (99 to 102 atoms): 505 to 778 s each on 16 vCPUs (AMD EPYC, Intel Xeon).", "HSE06 levels in VASP, 4 runs (99 to 102 atoms): 119 to 164 s each on 16 vCPUs (AMD EPYC, Intel Xeon).", "r²SCAN optical spectrum in VASP, 4 runs (99 to 102 atoms): 345 to 534 s each on 16 vCPUs (AMD EPYC, Intel Xeon)."]}